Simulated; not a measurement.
{"formula": "AgGaTe2", "space_group": "P-4m2", "property": "Seebeck coefficient against doping and temperature", "of": {"carriers": "electrons"}, "method": {"name": "Boltzmann equation at a constant relaxation time, on HSE06's bands with spin–orbit coupling, as our own script fitted them to its levels and r²SCAN's", "program": "The DFT code and BoltzTraP2 26.3.1", "known_error": "In our tests on five undoped semimetals at 300 K, it had the wrong sign in two, and missed the measured coefficients by 8 to 79 μV/K, while it gave another, Fe₂VAl, a false gap of about 1 eV. In later tests with the DFT code on ScAs and WSi₂, whose bands overlap by over 1 eV, it had the right signs, and missed their small coefficients by up to 7 μV/K. In our tests on 16 doped crystals with gaps under 1 eV in r²SCAN, it missed 66 measured coefficients by 20 μV/K in the median, and nine in ten by under 70."}, "notes": ["BoltzTraP2 interpolated the bands from 162 k-points that symmetry leaves distinct, and misses further points near the edges by about 2 meV.", "The undoped values hang on the gap, and the coefficient above all on the assumption that electrons and holes have the same relaxation time. At 300 K they hold only for a perfect crystal, since a real one's defects can outnumber so few carriers.", "Each mass is that of one parabolic band with as many electrons and the same conductivity or Seebeck coefficient. Those are of the electrons alone, and count the undoped crystal's own among them.", "The values without an axis are for grains of all orientations side by side.", "While one sign of carrier conducts, the coefficient depends on how the relaxation time changes with energy, and not on its length. The second set of values has scattering in proportion to the density of states, which in doped crystals missed measurements by more, nearly always falling short, and sometimes had the wrong sign.", "Doping only moves the Fermi level in the static crystal's bands, which is crude at 10²¹ per cm³. Phonon drag and polarons are left out, and whether the crystal can be so doped or so heated isn't calculated.", "The remaining notes are on the crystal's structure and ground state.", "r²SCAN+rVV10 puts Cu's and Ag's filled d levels too high, so such a compound's gap is typically 0.6 to 1.1 eV too narrow, and can close."], "caution": "Some of these results are doubtful; see the notes after them.", "values": {"net_doping_per_cm3": [1e+18, 1e+19, 1e+20, 1e+21], "seebeck_coefficient_microvolt_per_K": {"300 K": [-174, -96, -51, null], "600 K": [-306, -190, -98, null], "900 K": [-217, -256, -140, null]}, "seebeck_coefficient_with_scattering_by_density_of_states_microvolt_per_K": {"300 K": [-106, 20, -17, null], "600 K": [-192, -41, -21, null], "900 K": [-182, -100, -27, null]}, "seebeck_coefficient_by_axis_microvolt_per_K": {"a": {"300 K": [-172, -94, -52, null], "600 K": [-303, -188, -100, null], "900 K": [-218, -256, -143, null]}, "c": {"300 K": [-179, -102, -49, null], "600 K": [-314, -195, -94, null], "900 K": [-216, -256, -134, null]}}, "conductivity_over_relaxation_time_1e18_per_ohm_m_s": {"300 K": [0.33, 2.2, 14, null], "600 K": [0.26, 1.9, 13, null], "900 K": [0.55, 1.7, 12, null]}, "conductivity_over_relaxation_time_by_axis_1e18_per_ohm_m_s": {"a": {"300 K": [0.37, 2.4, 15, null], "600 K": [0.28, 2.1, 14, null], "900 K": [0.59, 1.8, 13, null]}, "c": {"300 K": [0.25, 1.8, 12, null], "600 K": [0.2, 1.6, 11, null], "900 K": [0.45, 1.4, 10, null]}}, "undoped_seebeck_coefficient_microvolt_per_K": {"300 K": -311, "600 K": -216, "900 K": -169}, "undoped_seebeck_coefficient_with_scattering_by_density_of_states_microvolt_per_K": {"300 K": -497, "600 K": -275, "900 K": -191}, "undoped_seebeck_coefficient_by_axis_microvolt_per_K": {"a": {"300 K": -289, "600 K": -214, "900 K": -170}, "c": {"300 K": -383, "600 K": -223, "900 K": -166}}, "undoped_conductivity_over_relaxation_time_1e18_per_ohm_m_s": {"300 K": 0.0012, "600 K": 0.081, "900 K": 0.48}, "undoped_conductivity_over_relaxation_time_by_axis_1e18_per_ohm_m_s": {"a": {"300 K": 0.0014, "600 K": 0.089, "900 K": 0.52}, "c": {"300 K": 0.00084, "600 K": 0.064, "900 K": 0.4}}, "undoped_carriers_of_each_sign_per_cm3": {"300 K": 2500000000000000.0, "600 K": 2.6e+17, "900 K": 2.1e+18}, "fermi_level_above_the_conduction_band_bottom_eV": {"300 K": [0.04, 0.16, 0.34, null], "600 K": [-0.03, 0.11, 0.32, null], "900 K": [-0.07, 0.05, 0.29, null]}, "conductivity_mass_in_electron_masses": {"300 K": [0.086, 0.13, 0.21, null], "600 K": [0.12, 0.15, 0.22, null], "900 K": [0.16, 0.18, 0.23, null]}, "seebeck_mass_in_electron_masses": {"300 K": [0.076, 0.16, 0.37, null], "600 K": [0.14, 0.2, 0.38, null], "900 K": [0.23, 0.27, 0.4, null]}, "highest_power_factor_over_relaxation_time_1e10_W_per_m_K2_s": {"300 K": 3.8, "600 K": 13, "900 K": 28}, "doping_at_that_power_factor_per_cm3": {"300 K": 5e+19, "600 K": 1e+20, "900 K": 4e+20}, "seebeck_coefficient_at_that_power_factor_microvolt_per_K": {"300 K": -69, "600 K": -94, "900 K": -89}, "with_a_coefficient_of_at_least_100_microvolt_per_K": {"highest_power_factor_over_relaxation_time_1e10_W_per_m_K2_s": {"300 K": 1.4, "600 K": 13, "900 K": 27}, "doping_at_that_power_factor_per_cm3": {"300 K": 6e+18, "600 K": 9e+19, "900 K": 3e+20}, "seebeck_coefficient_at_that_power_factor_microvolt_per_K": {"300 K": -100, "600 K": -101, "900 K": -100}}, "gap_of_these_bands_eV": 0.31}, "structure": {"cell": {"a": 4.306, "c": 6.51}, "sites": [["Ag", "1a", 0, 0, 0], ["Ga", "1c", 0.5, 0.5, 0.5], ["Te", "2g", 0, 0.5, 0.262]], "relaxed_in": "r²SCAN+rVV10", "starting_structure": "a calculated one from the Materials Project"}, "ground_state": {"method": "r²SCAN+rVV10", "program": "dft", "energy_above_hull_meV_per_atom": 32, "magnetic_order": "none"}, "notes_on_the_results": {"notes": ["The bands are r²SCAN's, corrected by a fit to HSE06's own levels at 58 k-points. Near the edges the fit misses a point that is left out of it by about 13 meV, on average.", "The bands have a gap of 0.31 eV, against a gap of 0.02 eV in r²SCAN with spin–orbit coupling.", "Within 0.3 eV of their bottom, the conduction bands have minima at Γ (one valley) and at R (2 valleys, 0.18 eV higher). Valleys with a barrier of under 15 meV between them count as one.", "The undoped crystal's own electrons and holes change the coefficient by 10 μV/K or more up to 10¹⁸ per cm³ at 600 K and up to 10¹⁹ at 900 K, and the second set's often at heavier doping and lower temperature too. Those values hang on the gap, and on giving electrons and holes the same relaxation time.", "A null Seebeck coefficient at one doping is where the Fermi level would lie over 0.5 eV beyond the gap, which wasn't calculated.", "The highest power factor is sought among the dopings of 10¹⁷ to 10²¹ per cm³ that give the coefficient the carriers' own sign, and leave the Fermi level within 0.5 eV of the gap. At 900 K it is still rising at one of those limits. At 300, 600 and 900 K its coefficient is under 100 μV/K in size, so the carriers' own conduction of heat would leave a poor thermoelectric.", "The remaining notes are on the crystal's structure and ground state.", "The crystal lies 32 meV per atom above another structure of this formula, a measured one (COD 1509354) in space group I-42d."]}, "run_times": {"this_property": ["r²SCAN single point, 2 runs (4 atoms): 5 s (72 k-points) and 10 s (288 k-points) on 4 vCPUs (AMD EPYC).", "r²SCAN single point with band energies, 3 runs (4 atoms, 245 k-points): from 5 s (bands at 3 k-points) to 17 s (bands at 123 k-points) on 4 vCPUs (AMD EPYC), summing to 30 s.", "r²SCAN+SOC single point with band energies, 4 runs (4 atoms, 150 k-points): from 13 s (bands at 6 k-points) to 25 s (bands at 42 k-points) on 4 vCPUs (AMD EPYC), summing to 81 s.", "r²SCAN+SOC single point with band energies, 2 runs (4 atoms, 150 k-points): 11 s (bands at 77 k-points) and 14 s (bands at 95 k-points) on 16 vCPUs (AMD EPYC).", "Gaussian-process model of a hybrid's correction to the bands, 4 runs: 1 s each on 4 vCPUs (Intel Xeon), summing to 4 s.", "HSE06+SOC single point with band energies, 3 runs (4 atoms, 75 k-points, light settings): from 55 s (bands at 14 k-points) to 67 s (bands at 18 k-points) on 16 vCPUs (AMD EPYC), summing to 3.0 min.", "BoltzTraP2, band interpolation and Boltzmann transport (4 atoms, 8 bands, 162 irreducible k-points): 10 s on 4 vCPUs (Intel Xeon).", "BoltzTraP2, band interpolation and search for valleys (4 atoms, 8 bands, 162 irreducible k-points): 10 s on 4 vCPUs (Intel Xeon).", "Together these used 65 vCPU-minutes."]}}